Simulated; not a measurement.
{"formula": "Ca3ReH7", "space_group": "P6_3/mmc", "property": "refractive index and optical absorption", "method": {"name": "r²SCAN by independent particles, moved to HSE06's gap, without excitons, local fields, phonons or spin–orbit coupling", "program": "dft", "known_error": "In our tests on 54 crystals with direct gaps over 1.2 eV, it missed the refractive index measured below the gap by 3% on average, while Abbe numbers were about a quarter too high, and absorption near the edge was often only half the measured."}, "notes": ["If p, d or f levels of Re form a band edge, spin–orbit coupling mixes them, which can brighten a weak or forbidden transition, though not one that parity forbids, and can shrink the spread between polarisations.", "The onsets share the error of HSE06's gap. In our tests on 150 semiconductors to which it gave 1 to 4 eV, HSE06 missed the measured gap by 0.3 eV on average, and was up to about 1 eV too narrow in ionic ones.", "The remaining notes are on the crystal's structure and ground state.", "The gap in r²SCAN is typically 20 to 30% too narrow, by our tests.", "With spin–orbit coupling a gap in r²SCAN is usually too narrow, so it needn't be nearer the real one than the gap without."], "caution": "Some of these results are doubtful; see the notes after them.", "values": {"refractive_index_at_long_wavelengths": 2.11, "electronic_permittivity": 4.44, "refractive_index_at_589_nm": 2.23, "refractive_index_at_589_nm_by_polarisation": {"across c": 2.23, "along c": 2.22}, "birefringence_at_long_wavelengths": 0.001, "birefringence_at_589_nm": 0.01, "abbe_number": null, "onset_of_direct_absorption_at_1_per_μm_eV": 2.64, "onset_above_band_gap_eV": 0.28, "onset_of_direct_absorption_at_10_per_μm_eV": 3.04, "direct_absorption_at_589_nm_per_μm": 0, "efficiency_of_an_ideal_solar_cell_0.5_μm_thick_by_direct_absorption_percent": 9.3}, "structure": {"cell": {"a": 5.201, "c": 12.107}, "sites": [["Ca", "2b", 0, 0, 0.25], ["Ca", "4f", "1/3", "2/3", 0.0639], ["Re", "2a", 0, 0, 0], ["H", "2c", "1/3", "2/3", 0.25], ["H", "12k", 0.1588, 0.3176, 0.5879]], "relaxed_in": "r²SCAN", "starting_structure": "a guess, made by putting other elements into another crystal's structure, and relaxing or resizing it with learned potentials"}, "ground_state": {"method": "r²SCAN", "program": "dft", "energy_above_hull_meV_per_atom": 0, "magnetic_order": "none"}, "notes_on_the_results": {"notes": ["Every transition is moved up by 0.73 eV, which makes the least direct gap 2.36 eV, as in HSE06. That is also its band gap.", "The transition across r²SCAN's least direct gap, at M, is forbidden or nearly so: its Kane energy 2|p|²/m is under 0.01 eV. The first transition at that point whose mean Kane energy is 1 eV or more lies 2.69 eV higher.", "Some polarisation reaches 1 per μm at 2.60 eV, and at 2.86 eV all of them do, a spread of 0.26 eV. By axis, it is first reached at 2.60 eV across c and 2.86 eV along c.", "Up to 9 eV, the mean ε₂, smoothed by 0.1 eV, has peaks of 1.4 at 3.1 eV, 4.5 at 4.7 eV, 5.7 at 6.4 eV and 7.5 at 7.8 eV.", "The mean index rises by 0.1500 from 656 to 486 nm, for an Abbe number of 8.2, which doesn't count, since the crystal absorbs at or near those wavelengths.", "Sunlight (AM1.5G) offers 8.0 mA/cm² above the band gap of 2.36 eV, of which a film 500 nm thick on a mirror, with no reflection at its front, absorbs 5.0. With only the radiative loss of a perfect absorber with that gap, a film's efficiency would be 9.3%.", "Spin–orbit coupling, which is left out, narrows the least direct gap by 0.14 eV, and may move the onsets by as much."]}, "run_times": {"this_property": ["HSE06 single point with band energies (22 atoms, 50 k-points, bands at 4 k-points): 31 s on 16 vCPUs (Intel Xeon).", "r²SCAN single point with independent-particle optics (22 atoms, 81 k-points, 155 bands, k·p interpolation between the k-points): 95 s on 4 vCPUs (Intel Xeon).", "r²SCAN single point with independent-particle optics (22 atoms, 81 k-points, 1 k-point for the optics, 71 empty bands): 20 s on 4 vCPUs (Intel Xeon).", "Together these used 16 vCPU-minutes."]}}